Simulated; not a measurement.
{"material": "amorphous SiO₂/largely crystalline HfO₂ with an oxide layer of 75% Ti and 25% Sn", "family": "dipole layers between amorphous silica and largely crystalline hafnia", "design": {"dopant": "Sn", "codopant": "Ti", "share": 75}, "added_cations_1e14_per_cm2": {"Sn": 1.81, "Ti": 5.44}, "method": "Learned potentials made this structure. NEP89 quenched the two films, and PET-MAD relaxed them, and then, with every mass set to 25 u, melted the middle of the stack at 5000 K, held it at 3200 K for 4.5 ps, cooled it to 1400 K in 9 ps and then to 100 K, and relaxed it. r²SCAN at 500 eV (PAW, Γ point, dipole correction) then relaxed it for up to 12 steps, towards 0.12 eV/Å. Atoms tagged 0 stayed where the potentials put them, and those tagged 2 moved as one body. The undoped stacks' and crystalline oxides' values were calculated beforehand in the DFT code, with the same PAW files. A threshold shift is the vacuum step of a blank, which is the same stack with a layer of HfO₂, less this stack's.", "check_against_measurements": "This method missed its check: for six elements, differences between mean shifts were 0.32 V off, where 0.25 was allowed and predicting no change gives 0.44. That supports a large change's direction, and not its size. The other quantities are unchecked. No measured shift was compared for Sn. Measured with Ti alone, in other stacks: about +0.25 V for 1 nm of its oxide (Maeng et al., Applied Physics Letters 96, 082905, 2010).", "limits": "There is no silicon channel, gate metal or fixed charge, and the layer was put at the interface by hand. The potentials have no explicit long-range electrostatics. PET-MAD's energies favour large dipoles more than r²SCAN's do, so it probably exaggerates differences between layers. The slab's free faces can set its gap. The melt's height is fixed by an assumed volume for each oxide, which the added thickness mostly repeats.", "note": "This is one small glass. Its step scatters from glass to glass by 0.6 to 1.2 V, depending on the layer, so only the mean of many is a prediction. A state's shares are as the DFT code divides it among the atoms, and another division would give other shares.", "zero_of_the_shifts": "The blank only adds HfO₂ to HfO₂, which should shift nothing, yet its vacuum step lies 0.26 ± 0.05 V from that of the stack with no layer, for an unknown cause. So the zero of these shifts is unsure by about that much, and those from the blank were mostly more negative than the measured ones. This layer's mean shift is negative from the blank and positive from the stack with no layer, so the calculation doesn't show which way it moves a threshold.", "threshold_shift_of_all_cells_V": {"mean": -0.15, "standard_error": 0.065, "cells": 123, "mean_from_the_stack_with_no_layer": 0.126}, "r2SCAN": {"vacuum_step_hafnia_less_silica_eV": -0.799, "slab_gap_eV": 2.829, "highest_filled_state_shares": {"O": 0.94, "Si": 0.0, "Hf": 0.05, "Ti": 0.0, "Sn": 0.0}, "lowest_empty_state_shares": {"O": 0.19, "Si": 0.01, "Hf": 0.0, "Ti": 0.79, "Sn": 0.01}, "threshold_shift_V": -0.761, "largest_force_left_eV_per_angstrom": 0.116, "dopants": {"Sn": {"effective_coordination_number": 4.83, "oxygen_bond_angstrom": 2.011, "share_of_its_oxygens_on_Si": 0.11, "share_of_its_oxygens_on_Hf": 0.67}, "Ti": {"effective_coordination_number": 4.53, "oxygen_bond_angstrom": 1.876, "share_of_its_oxygens_on_Si": 0.25, "share_of_its_oxygens_on_Hf": 0.67}}, "Si_O_Si_bridges": 42, "oxygens_on_one_Si": 12, "O_O_bonds": 0}, "structure_from_the_learned_potentials": {"cell_angstrom": [10.5, 10.5, 29.0], "elements": "O O Si O O O O Si Si O O Si O O O Si O O Si Si Si O O Si O O O Si O O Si Si O O O O O Si Si O O O Si Si O O Si O O Si O O O O O O O O O Si O Si Si O O O O Si Si O O Si O Hf O Hf O Hf Hf O O Hf Hf O O O O Hf O O O O O O O Hf O Hf O Hf O Hf O O Hf O O Hf O O O Hf O Hf O O O O O Hf O O O Hf O O O O Hf Hf O Hf Hf Hf O O O Hf O O O O O Hf Ti O O O O Ti O Ti O O Ti O Sn O O Sn O O O Ti O O O Ti", "tags": "011101000101001110010010000011001100010010101110111010100001101011110111112211121121222211222112111112122111222222221111121112121221121222211222111111111111111111111111", "positions_angstrom": [[2.293, 9.936, 7.176], [7.696, 0.57, 10.073], [5.382, 7.599, 12.014], [2.686, 5.563, 10.748], [10.026, 10.475, 7.381], [9.088, 6.091, 12.049], [7.614, 9.796, 6.072], [3.198, 8.731, 6.581], [0.568, 2.601, 8.649], [3.631, 1.034, 12.427], [9.346, 1.275, 5.284], [3.981, 10.167, 11.603], [1.461, 1.271, 8.656], [9.196, 4.045, 5.415], [2.783, 4.153, 12.826], [6.648, 6.582, 9.685], [6.794, 7.263, 12.713], [6.15, 9.936, 8.228], [1.002, 10.329, 8.075], [5.926, 3.77, 10.967], [3.392, 6.002, 7.458], [3.493, 7.612, 7.734], [5.619, 3.481, 12.564], [0.441, 7.893, 5.781], [5.853, 1.203, 6.266], [0.282, 7.858, 7.423], [1.754, 5.787, 7.524], [6.083, 5.442, 6.723], [8.179, 7.137, 9.884], [4.959, 0.217, 10.401], [0.398, 6.431, 8.233], [9.341, 2.633, 6.205], [6.307, 5.264, 10.579], [4.311, 3.43, 10.537], [2.081, 8.043, 5.509], [0.166, 2.857, 7.107], [4.703, 9.292, 6.1], [3.07, 4.302, 9.783], [6.062, 10.117, 6.611], [10.09, 9.16, 5.2], [1.833, 6.547, 13.312], [6.029, 2.026, 8.727], [7.063, 0.686, 15.36], [9.2, 10.286, 5.976], [0.765, 9.513, 9.457], [1.648, 3.623, 9.371], [0.979, 9.456, 11.066], [9.614, 5.577, 7.637], [8.968, 1.638, 12.136], [2.876, 5.743, 12.375], [9.733, 2.407, 9.626], [6.267, 6.156, 8.166], [4.339, 6.448, 12.494], [4.55, 5.86, 6.256], [2.63, 9.343, 11.186], [10.116, 6.56, 5.269], [7.469, 5.895, 5.95], [5.995, 3.833, 6.727], [8.076, 2.392, 7.184], [6.202, 0.53, 9.419], [4.864, 9.077, 12.434], [9.087, 5.544, 6.061], [8.51, 1.906, 10.622], [3.85, 4.76, 8.427], [10.334, 8.303, 11.436], [3.558, 5.538, 15.522], [5.63, 7.648, 10.384], [9.552, 7.021, 10.807], [6.465, 2.39, 7.209], [7.3, 3.005, 10.681], [0.207, 6.412, 9.811], [8.009, 6.326, 13.258], [6.525, 4.787, 20.118], [6.166, 8.711, 18.412], [4.702, 0.564, 21.791], [8.194, 1.826, 23.37], [5.511, 0.266, 15.374], [1.671, 3.424, 19.088], [9.589, 1.64, 17.046], [6.44, 2.977, 23.798], [4.394, 2.894, 14.665], [8.8, 8.541, 15.75], [9.94, 4.412, 22.267], [10.014, 9.98, 20.112], [4.701, 5.814, 21.785], [9.947, 0.535, 23.744], [1.191, 0.569, 21.786], [4.696, 7.073, 23.367], [7.692, 1.046, 16.813], [7.261, 2.059, 14.46], [9.95, 8.227, 23.797], [8.197, 8.542, 21.983], [4.699, 8.541, 21.978], [6.088, 9.982, 20.025], [8.674, 7.109, 14.47], [4.695, 1.826, 23.37], [9.708, 7.414, 17.173], [3.008, 8.522, 18.321], [4.622, 7.361, 18.014], [4.578, 5.947, 19.649], [6.168, 2.222, 19.215], [1.192, 1.827, 23.368], [2.094, 3.538, 17.214], [1.191, 3.293, 21.977], [1.193, 7.077, 23.363], [3.109, 9.823, 20.077], [6.159, 3.917, 16.226], [9.938, 5.382, 17.572], [6.451, 0.536, 23.741], [4.694, 3.288, 21.975], [2.944, 5.784, 23.729], [9.947, 9.664, 22.27], [8.19, 5.819, 21.786], [2.943, 4.407, 22.264], [8.192, 3.292, 21.979], [1.186, 5.817, 21.783], [2.973, 7.19, 19.956], [8.879, 3.482, 17.446], [4.844, 4.58, 18.201], [6.814, 3.808, 18.241], [2.105, 8.128, 16.269], [2.944, 8.224, 23.795], [2.882, 4.668, 20.166], [4.752, 0.93, 19.65], [0.027, 4.567, 19.681], [6.445, 5.784, 23.743], [0.324, 1.82, 18.687], [6.444, 8.226, 23.8], [9.811, 0.535, 13.56], [6.45, 9.659, 22.272], [8.202, 0.569, 21.788], [1.335, 0.282, 19.598], [7.877, 6.535, 19.926], [6.443, 4.411, 22.269], [1.394, 5.946, 18.123], [9.942, 2.978, 23.797], [2.944, 0.535, 23.737], [8.196, 7.074, 23.371], [2.943, 2.976, 23.795], [8.047, 8.424, 19.095], [6.066, 7.316, 20.001], [1.196, 8.544, 21.973], [9.941, 5.785, 23.739], [2.947, 9.66, 22.27], [3.904, 2.76, 12.932], [2.775, 1.846, 19.774], [0.194, 5.319, 15.74], [2.148, 10.402, 17.609], [7.937, 5.65, 18.165], [6.397, 3.601, 14.446], [7.473, 4.898, 13.808], [1.283, 9.815, 15.942], [0.036, 9.318, 14.664], [7.074, 8.752, 16.642], [1.221, 6.444, 19.849], [10.38, 1.475, 15.239], [1.793, 6.326, 15.314], [9.905, 7.019, 19.876], [2.598, 0.234, 15.139], [3.944, 3.896, 16.528], [4.598, 10.008, 17.913], [0.615, 0.101, 12.131], [8.099, 10.208, 14.521], [9.797, 8.704, 18.728], [4.255, 2.0, 17.24], [1.138, 8.47, 19.005], [10.0, 9.986, 17.204], [3.989, 0.517, 16.366]]}, "structure_after_r2SCAN": {"cell_angstrom": [10.5, 10.5, 29.0], "elements": "O O Si O O O O Si Si O O Si O O O Si O O Si Si Si O O Si O O O Si O O Si Si O O O O O Si Si O O O Si Si O O Si O O Si O O O O O O O O O Si O Si Si O O O O Si Si O O Si O Hf O Hf O Hf Hf O O Hf Hf O O O O Hf O O O O O O O Hf O Hf O Hf O Hf O O Hf O O Hf O O O Hf O Hf O O O O O Hf O O O Hf O O O O Hf Hf O Hf Hf Hf O O O Hf O O O O O Hf Ti O O O O Ti O Ti O O Ti O Sn O O Sn O O O Ti O O O Ti", "tags": "011101000101001110010010000011001100010010101110111010100001101011110111112211121121222211222112111112122111222222221111121112121221121222211222111111111111111111111111", "positions_angstrom": [[2.293, 9.936, 7.176], [7.724, 0.58, 10.058], [5.473, 7.588, 12.015], [2.731, 5.52, 10.782], [10.026, 10.475, 7.381], [9.171, 6.076, 11.975], [7.614, 9.796, 6.072], [3.198, 8.731, 6.581], [0.568, 2.601, 8.649], [3.679, 0.999, 12.398], [9.346, 1.275, 5.284], [4.034, 10.123, 11.598], [1.461, 1.271, 8.656], [9.196, 4.045, 5.415], [2.928, 4.128, 12.881], [6.693, 6.583, 9.675], [6.901, 7.275, 12.698], [6.15, 9.936, 8.228], [1.002, 10.329, 8.075], [5.958, 3.763, 10.921], [3.392, 6.002, 7.458], [3.493, 7.612, 7.734], [5.696, 3.407, 12.513], [0.441, 7.893, 5.781], [5.853, 1.203, 6.266], [0.282, 7.858, 7.423], [1.754, 5.787, 7.524], [6.083, 5.442, 6.723], [8.228, 7.148, 9.844], [5.009, 0.19, 10.409], [0.398, 6.431, 8.233], [9.341, 2.633, 6.205], [6.345, 5.265, 10.566], [4.349, 3.42, 10.508], [2.081, 8.043, 5.509], [0.166, 2.857, 7.107], [4.703, 9.292, 6.1], [3.087, 4.281, 9.786], [6.062, 10.117, 6.611], [10.09, 9.16, 5.2], [2.014, 6.55, 13.349], [6.029, 2.026, 8.727], [7.379, 0.653, 15.26], [9.2, 10.286, 5.976], [0.818, 9.471, 9.424], [1.66, 3.616, 9.371], [1.054, 9.447, 11.024], [9.614, 5.577, 7.637], [9.068, 1.697, 12.068], [3.0, 5.71, 12.395], [9.732, 2.432, 9.58], [6.267, 6.156, 8.166], [4.477, 6.39, 12.459], [4.55, 5.86, 6.256], [2.697, 9.288, 11.158], [10.116, 6.56, 5.269], [7.469, 5.895, 5.95], [5.995, 3.833, 6.727], [8.076, 2.392, 7.184], [6.225, 0.53, 9.416], [4.913, 9.047, 12.452], [9.087, 5.544, 6.061], [8.536, 1.923, 10.582], [3.85, 4.76, 8.427], [10.378, 8.332, 11.419], [3.893, 5.524, 15.42], [5.7, 7.661, 10.383], [9.603, 7.05, 10.772], [6.465, 2.39, 7.209], [7.343, 3.028, 10.62], [0.264, 6.424, 9.807], [8.121, 6.318, 13.195], [6.946, 4.899, 19.933], [6.582, 8.807, 18.237], [5.128, 0.672, 21.589], [8.62, 1.934, 23.168], [5.819, 0.271, 15.257], [2.055, 3.462, 18.969], [9.934, 1.696, 16.929], [6.866, 3.085, 23.596], [4.617, 2.78, 14.668], [9.172, 8.554, 15.556], [10.366, 4.52, 22.065], [10.438, 10.029, 19.923], [5.128, 5.922, 21.583], [10.373, 0.643, 23.542], [1.617, 0.677, 21.584], [5.122, 7.181, 23.165], [8.05, 1.067, 16.68], [7.551, 2.031, 14.34], [10.376, 8.335, 23.594], [8.624, 8.65, 21.781], [5.125, 8.649, 21.776], [6.512, 10.102, 19.803], [8.85, 7.068, 14.387], [5.121, 1.934, 23.168], [10.144, 7.494, 16.958], [3.432, 8.59, 18.133], [5.046, 7.431, 17.835], [5.006, 6.048, 19.468], [6.608, 2.32, 19.105], [1.618, 1.934, 23.166], [2.462, 3.558, 17.091], [1.617, 3.401, 21.775], [1.62, 7.185, 23.161], [3.532, 9.91, 19.881], [6.468, 3.867, 16.101], [10.282, 5.442, 17.502], [6.877, 0.644, 23.539], [5.12, 3.396, 21.773], [3.37, 5.892, 23.527], [10.373, 9.772, 22.068], [8.616, 5.927, 21.584], [3.369, 4.515, 22.062], [8.618, 3.4, 21.777], [1.612, 5.925, 21.581], [3.405, 7.29, 19.775], [9.23, 3.533, 17.369], [5.239, 4.652, 18.061], [7.213, 3.874, 18.092], [2.506, 8.17, 16.11], [3.37, 8.332, 23.593], [3.269, 4.789, 19.958], [5.155, 1.035, 19.428], [0.42, 4.613, 19.505], [6.871, 5.892, 23.541], [0.721, 1.877, 18.538], [6.87, 8.334, 23.598], [10.016, 0.662, 13.468], [6.876, 9.767, 22.07], [8.628, 0.676, 21.586], [1.748, 0.35, 19.432], [8.271, 6.636, 19.738], [6.869, 4.519, 22.067], [1.82, 6.023, 17.911], [10.368, 3.086, 23.594], [3.37, 0.643, 23.535], [8.622, 7.182, 23.169], [3.369, 3.084, 23.593], [8.472, 8.513, 18.896], [6.479, 7.436, 19.831], [1.623, 8.652, 21.771], [10.367, 5.893, 23.537], [3.374, 9.768, 22.068], [4.0, 2.698, 12.962], [3.171, 1.923, 19.643], [0.498, 5.275, 15.668], [2.563, 10.461, 17.427], [8.284, 5.762, 17.96], [6.619, 3.526, 14.325], [7.61, 4.867, 13.682], [1.649, 9.833, 15.782], [0.356, 9.427, 14.516], [7.476, 8.864, 16.459], [1.684, 6.524, 19.645], [10.619, 1.646, 15.093], [2.114, 6.296, 15.35], [10.313, 7.02, 19.547], [2.904, 0.332, 14.999], [4.308, 3.904, 16.453], [4.988, 10.052, 17.72], [0.733, 0.18, 11.987], [8.394, 10.207, 14.359], [10.221, 8.762, 18.528], [4.64, 2.018, 17.25], [1.564, 8.529, 18.836], [10.421, 10.066, 17.042], [4.305, 0.602, 16.244]]}, "run_times": ["melt and quench of 2 cells with the learned potential PET-MAD, 64 runs (168 atoms): 2,200 to 5,316 s each on 4 vCPUs (AMD EPYC, Intel Xeon).", "r²SCAN relaxation, 128 runs (168 atoms): 105 to 1,274 s each on 16 vCPUs (AMD EPYC, Intel Xeon).", "HSE06 single point, 4 runs (168 atoms): 670 to 1,073 s each on 16 vCPUs (AMD EPYC, Intel Xeon)."]}